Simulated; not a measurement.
{"formula": "ScAgGe2", "space_group": "P4/mmm", "property": "orbital make-up of the electronic states", "method": {"name": "r²SCAN, with Löwdin's projections of the states", "program": "our DFT code", "known_error": "In our tests on 61 crystals, our DFT code and VASP agreed within 0.05 eV on a centre and 1 point on a share nine times in ten, but another choice of orbitals often changes a share by 10 to 60% of itself, and typically moves a centre by 0.1 eV, or by 0.3 for an early metal's d and 0.7 for a metal's p."}, "notes": ["Our DFT code projects the states on free atoms' orbitals, made orthogonal by Löwdin's method, and our own script averages over energy, so counts and shares are approximate.", "A shell's centre is the mean energy of the middle 80% of its filled states, over all its element's atoms, and its marks are the means around their 10% and 90% points. Its count includes its share of the bonds, so a formally empty shell has one too.", "Energies are from the Fermi level, and states are counted down to −12 eV, or −17 for Sc 3d, Ge 4s and Ge 4p. A shell may have gaps between its marks, so its centre is a mean and needn't be a level. Weight in a distant band can pull a mark far out, and the centre too.", "Densities of states are of both spins, and are converged to about 5%, except beside narrow peaks and in dips. Those at the Fermi level are averaged over about 0.1 eV, so beside a steep edge they take in its tail.", "The rest of the states lies in shells that aren't named, such as most elements' outer s, or in no orbital, as between the atoms. Most metals' empty p shells aren't projected on, so their neighbours' counts and shares take in part of that weight.", "The d shell of Sc is wide enough to take in part of the neighbours' states, so its weight in the filled states and at the Fermi level can be too high."], "values": {"filled_shells": {"Sc 3d": {"electrons_per_atom": 2.0, "centre_eV": -2.36, "lower_mark_eV": -7.3, "upper_mark_eV": -0.4}, "Ag 4d": {"electrons_per_atom": 9.8, "centre_eV": -5.36, "lower_mark_eV": -6.1, "upper_mark_eV": -3.9}, "Ge 4s": {"electrons_per_atom": 1.6, "centre_eV": -8.51, "lower_mark_eV": -10.9, "upper_mark_eV": -3.0}, "Ge 4p": {"electrons_per_atom": 2.9, "centre_eV": -3.36, "lower_mark_eV": -7.4, "upper_mark_eV": -0.8}}, "states_at_the_fermi_level_per_eV_per_atom": 0.43, "mean_states_per_eV_per_atom_in_ranges_from_the_fermi_level": {"−1.5 to 0 eV": 0.4, "−0.3 to 0 eV": 0.4, "0 to 0.3 eV": 0.43, "0 to 1.5 eV": 0.46}, "shares_at_the_fermi_level_percent": {"Ge 4p": 43, "Sc 3d": 37, "Ge 4s": 7, "Ag 4d": 5, "the rest": 8}, "states_at_the_fermi_level_per_eV_per_atom_of_its_element": {"Sc 3d": 0.64, "Ag 4d": 0.079, "Ge 4s": 0.057, "Ge 4p": 0.37}}, "structure": {"cell": {"a": 4.267, "c": 3.92}, "sites": [["Sc", "1a", 0, 0, 0], ["Ag", "1c", 0.5, 0.5, 0], ["Ge", "2e", 0, 0.5, 0.5]], "relaxed_in": "r²SCAN", "starting_structure": "a calculated one from the Alexandria database"}, "ground_state": {"method": "r²SCAN", "program": "our DFT code", "energy_above_hull_meV_per_atom": 142, "magnetic_order": "none"}, "notes_on_the_results": {"notes": ["Within 1.5 eV of the Fermi level the density of states, per eV and atom and averaged over about 0.1 eV, is highest (0.58) at the upper end of that range. Within 1.5 eV of the Fermi level it is lowest (0.36) at −0.35 eV."]}, "run_times": {"this_property": ["Our DFT code, r²SCAN single point with density of states (4 atoms, 576 k-points, 3,825-point k-mesh for the density of states): 15 s on 4 vCPUs (AMD EPYC)."]}}